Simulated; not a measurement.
{"formula": "AgMg2InSe4", "space_group": "Cm", "property": "point defect", "of": {"defect": "Sn on In's site"}, "method": {"name": "HSE06 supercell at one k-point, with the atoms held where r²SCAN+rVV10 left them after a search in PBEsol, and corrected for its size", "program": "VASP 6.6.1, with our DFT code for the band gap and the permittivities, and pydefect 0.10.1 for the correction"}, "notes": ["Charges from +1 to −1 were calculated, in a supercell of 48 atoms whose images lie 10.1 Å apart. There, at one mean-value k-point, away from Γ, VASP relaxed eleven defect structures with PBEsol, and then, with r²SCAN+rVV10, the best at each charge that the defect held. A relaxation stops, often at its first step in the second functional, once it is predicted to gain under 4 meV more in the first or 8 meV in the second, and that gain is counted. One that runs out of steps may have up to 50 meV left. The size correction (after Kumagai and Oba) uses a static permittivity of 8.3 to 9.8 by axis.", "Only the nearest neighbours are listed, so longer bonds may be left out.", "The remaining notes are on the crystal's structure and ground state.", "r²SCAN+rVV10 puts Cu's and Ag's filled d levels too high, so such a compound's gap is typically 0.6 to 1.1 eV too narrow, and can close."], "caution": "Some of these results are doubtful; see the notes after them.", "values": {"host_band_gap_eV": 1.16, "stable_charges": [1, 0], "further_charges_may_be_stable": true, "transition_levels": [{"charges": "+1/0", "above_valence_band_eV": null, "below_conduction_band_eV": null}]}, "structure": {"cell": {"a": 15.444, "b": 4.238, "c": 7.34, "beta": 117.11}, "sites": [["Ag", "2a", 0, 0, 0], ["Mg", "2a", 0.2277, 0, 0.5757], ["Mg", "2a", 0.7388, 0, 0.0929], ["In", "2a", 0.4761, 0, 0.52], ["Se", "2a", 0.1876, 0, 0.2022], ["Se", "2a", 0.413, 0, 0.7843], ["Se", "2a", 0.6687, 0, 0.6945], ["Se", "2a", 0.9296, 0, 0.2799]], "relaxed_in": "r²SCAN+rVV10", "starting_structure": "a calculated one, made by putting other elements into a structure from the Materials Project or the Crystallography Open Database and relaxing it with the learned potential PET-OMat"}, "ground_state": {"method": "r²SCAN+rVV10", "program": "our DFT code", "energy_above_hull_meV_per_atom": 36, "magnetic_order": "none"}, "notes_on_the_results": {"notes": ["VASP then ran HSE06 on four of the defect's structures and on the perfect cell, with the atoms held. Those are the states that were stable in r²SCAN or might become so, and the hybrid hasn't tested any other charge. The valence-band top is the perfect cell's highest level, moved by r²SCAN's step from its k-point to the true top, and the gap of 1.2 eV is HSE06's by our DFT code.", "As the Fermi level rises through the gap, the defect's charge goes from +1 to 0. (+1/0) isn't settled: at a charge of 0, the study in r²SCAN, with self-interaction taken out, traps its electron, and the hybrid binds it less than that study does, and by under 0.6 eV if at all, on a structure from that study. Whatever that state's energy, the charges +1 and −1 cross 1.03 eV above the valence-band top and 0.13 eV below the conduction-band bottom, so the donor level is at least that deep. It isn't known whether the defect can turn negative.", "Counting from the valence-band top, the study from r²SCAN+rVV10's energies, in the same gap, has (+1/0) at 0.62 eV. That study's energy at a charge of 0 isn't plain r²SCAN's, whose self-interaction tends to spread a carrier. The trapped electron's energy is taken from its orbital, as calculated in the same structure without that carrier. Not all of that study's levels are settled.", "At a charge of +1, it has 4 Se at 2.51 to 2.61 Å, where In had 4 Se at 2.54 to 2.65 Å.", "With self-interaction taken out, the study in r²SCAN traps an electron 0.54 eV from the conduction-band bottom, at a charge of 0. Methods can differ by half an eV or more on such a carrier, even on one structure.", "These further numbers aren't settled. A state at a charge of 0 isn't counted, since a carrier is bound less than in r²SCAN with its self-interaction taken out. If it is counted, then by HSE06's own states, at +1, 0 and −1, (+1/0) lies 0.27 eV below the conduction-band bottom.", "No starting structure put a second electron into the first one's distortion, so a state with two may lie lower than any here, which would deepen its level or add one."], "on_the_method": {"known_error": "Twenty donors' levels were 0.13 eV from measured ones on average, but the eight deeper than 0.1 eV were 0.3 off and the worst 1.2."}}, "run_times": {"this_property": ["Our DFT code, r²SCAN single point, 2 runs (8 atoms): 10 s (48 k-points) and 22 s (200 k-points) on 4 vCPUs (AMD EPYC).", "Our DFT code, r²SCAN single point with band energies (8 atoms, 120 k-points, bands at 146 k-points): 12 s on 16 vCPUs (AMD EPYC).", "Our DFT code, r²SCAN single point with band energies (8 atoms, 120 k-points, bands at 21 k-points): 20 s on 4 vCPUs (AMD EPYC).", "Our DFT code, HSE06 single point with band energies (8 atoms, 80 k-points, bands at 1 k-point): 86 s on 16 vCPUs (AMD EPYC).", "Our DFT code, r²SCAN single point with band energies (8 atoms, 108 k-points, bands at 4 k-points): 17 s on 4 vCPUs (AMD EPYC).", "Our DFT code, r²SCAN DFPT Γ-point phonons, permittivity and Born charges with their ground state (8 atoms, 200 k-points, further k-points of its own for the field's response): 2.0 min on 16 vCPUs (AMD EPYC).", "pydefect, finite-size charge corrections, 19 runs: 2 to 4 s each on 4 vCPUs (AMD EPYC), summing to 45 s.", "Its runs, timed or not, include those on the perfect crystal, and the semilocal search for the defect's structures."]}}